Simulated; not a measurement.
{"formula": "C14H14BrFO", "space_group": "P1", "property": "relaxed structure and formation energy", "method": {"name": "r²SCAN+rVV10", "program": "dft", "known_error": "On molecular and organic crystals with hydrogen in our tests, none with a Hubbard U, it put 14 formation energies 0.1 eV per atom below their measured enthalpies, and made volumes 5% too small, on average. Its competing phases and elements may have used any of our builds. Put on one zero, their energies agreed within 0.13 meV per atom in nine of ten, but about one magnetic run in fifty ended in another state."}, "notes": ["The hull is built from a list of measured and predicted phases of these elements, in the same method. Most of those were relaxed by a learned potential and then loosely by DFT, which in a few left the potential's cell as it was.", "The formation energy leaves out zero-point energy, which matters with so much hydrogen.", "The cohesive energy is relative to free atoms, and not to free molecules.", "An organic compound can lie far above the hull and still keep, since its bonds change only over high barriers.", "The groups are judged by their atoms' distances, and leave out bonds to metals.", "A label such as C1 counts that element's sites, in the structure's order.", "The formation energy is relative to graphite, H₂ molecules, O₂ molecules, solid Br₂ and F₂ molecules.", "Our list of phases has no other structure of this formula, so none was compared.", "In a crystal of molecules, the gap in r²SCAN+rVV10 was typically 35 to 45% narrower than by G₀W₀ in our tests."], "values": {"formation_energy_eV_per_atom": -0.163, "energy_above_hull_meV_per_atom": 183, "cohesive_energy_eV_per_atom": 4.87, "band_gap_eV": 3.45, "gap_is_direct": false, "least_direct_gap_eV": 3.48, "density_g_per_cm3": 1.69, "volume_Å3_per_atom": 9.42, "magnetic_order": "none", "covalent_groups_of_non_metals_per_formula_unit": {"C14H14BrFO": 1}, "dimensions_of_bonding": 0, "is_polar": true, "nearest_neighbours_Å": {"C–H": 1.08, "C–O": 1.22, "C–C": 1.33, "C–F": 1.37, "C–Br": 1.9}, "neighbours": {"C1 and C22": "2 C at 1.39 Å (122° apart) and 1 Br at 1.90 Å", "C2, C3, C4, C19, C20, C21, C23, C25, C26 and C28": "1 H at 1.08 to 1.09 Å and 2 C at 1.33 to 1.46 Å (C–C–C 119 to 128°)", "C5, C10, C11, C12, C13, C14, C17 and C18": "2 H at 1.09 to 1.10 Å (106 to 108° apart) and 2 C at 1.50 to 1.55 Å (C–C–C 110 to 115°)", "C6 and C7": "1 O at 1.22 Å and 2 C at 1.50 to 1.51 Å", "C8 and C16": "2 C at 1.33 to 1.49 Å and 1 F at 1.37 Å", "C9 and C15": "1 H at 1.09 Å and 3 C at 1.49 to 1.55 Å", "C24 and C27": "3 C at 1.40 to 1.46 Å", "H1, H2, H3, H4, H5, H6, H7, H8, H9, H10, H11, H12, H13, H14, H15, H16, H17, H18, H19, H20, H21, H22, H23, H24, H25, H26, H27 and H28": "1 C at 1.08 to 1.10 Å", "O1 and O2": "1 C at 1.22 Å", "Br1 and Br2": "1 C at 1.90 Å", "F1 and F2": "1 C at 1.37 Å"}, "lowest_mixture_of_other_formulas": [{"formula": "CH4", "space_group": "I-43m", "share_of_atoms": 0.403, "formation_energy_eV_per_atom": -0.258, "structure_is_from": "the Materials Project"}, {"formula": "C", "share_of_atoms": 0.371}, {"formula": "(H3O)Br", "space_group": "R3m", "share_of_atoms": 0.161, "formation_energy_eV_per_atom": -0.827, "structure_is_from": "the Materials Project"}, {"formula": "HF", "space_group": "Cmc2_1", "share_of_atoms": 0.065, "formation_energy_eV_per_atom": -1.678, "structure_is_from": "our own calculations"}], "energy_above_that_mixture_meV_per_atom": 183}, "structure": {"cell": {"a": 5.475, "b": 9.231, "c": 12.375, "alpha": 70.73, "beta": 90.5, "gamma": 82.15}, "sites": [["C", "1a", 0, 0, 0], ["C", "1a", -0.0056, 0.3042, 0.6235], ["C", "1a", 0.0517, 0.4816, 0.7352], ["C", "1a", 0.082, 0.9343, 0.9184], ["C", "1a", 0.0676, 0.8214, 0.4939], ["C", "1a", 0.1091, 0.9032, 0.37], ["C", "1a", 0.1539, 0.4435, 0.2831], ["C", "1a", 0.1688, 0.5899, 0.6648], ["C", "1a", 0.1855, 0.6486, 0.5382], ["C", "1a", 0.2195, 0.5228, 0.1616], ["C", "1a", 0.283, 0.2812, 0.3414], ["C", "1a", 0.3702, 0.8804, 0.3361], ["C", "1a", 0.4536, 0.6283, 0.5032], ["C", "1a", 0.4762, 0.7075, 0.3751], ["C", "1a", 0.4967, 0.494, 0.1391], ["C", "1a", 0.5272, 0.5424, 0.0135], ["C", "1a", 0.5611, 0.272, 0.3254], ["C", "1a", 0.6088, 0.3233, 0.1985], ["C", "1a", 0.5963, 0.2077, 0.7529], ["C", "1a", 0.6399, 0.6516, 0.9413], ["C", "1a", 0.6811, 0.8403, 0.0463], ["C", "1a", 0.6747, 0.1449, 0.6693], ["C", "1a", 0.7208, 0.319, 0.7715], ["C", "1a", 0.7598, 0.7702, 0.9654], ["C", "1a", 0.8007, 0.9543, 0.0645], ["C", "1a", 0.8715, 0.1925, 0.6038], ["C", "1a", 0.9213, 0.3698, 0.7073], ["C", "1a", 0.9606, 0.8206, 0.9014], ["H", "1a", 0.0239, 0.7696, 0.8374], ["H", "1a", 0.0569, 0.4749, 0.8245], ["H", "1a", 0.0761, 0.5849, 0.5005], ["H", "1a", 0.1539, 0.3369, 0.5752], ["H", "1a", 0.1155, 0.4755, 0.1078], ["H", "1a", 0.154, 0.8824, 0.5431], ["H", "1a", 0.1492, 0.6464, 0.1367], ["H", "1a", 0.2365, 0.9712, 0.8678], ["H", "1a", 0.2074, 0.2065, 0.3004], ["H", "1a", 0.2404, 0.2428, 0.4314], ["H", "1a", 0.3761, 0.937, 0.2438], ["H", "1a", 0.3757, 0.6516, 0.3271], ["H", "1a", 0.4812, 0.9384, 0.3788], ["H", "1a", 0.4431, 0.1698, 0.8042], ["H", "1a", 0.5244, 0.5044, 0.5278], ["H", "1a", 0.5284, 0.2494, 0.1588], ["H", "1a", 0.5684, 0.676, 0.5522], ["H", "1a", 0.5191, 0.8096, 0.0934], ["H", "1a", 0.5973, 0.5645, 0.1742], ["H", "1a", 0.6524, 0.1534, 0.3677], ["H", "1a", 0.6397, 0.3459, 0.3658], ["H", "1a", 0.6441, 0.6512, 0.8537], ["H", "1a", 0.669, 0.6936, 0.3536], ["H", "1a", 0.6617, 0.3669, 0.8377], ["H", "1a", 0.7394, 1.0075, 0.1271], ["H", "1a", 0.8066, 0.3083, 0.1856], ["H", "1a", 0.8703, 0.8343, 0.5071], ["H", "1a", 0.9318, 0.1408, 0.5399], ["O", "1a", 0.0017, 0.5083, 0.3298], ["O", "1a", 0.9407, 0.9849, 0.3036], ["Br", "1a", 0.1555, 0.1635, 0.0179], ["Br", "1a", 0.5199, -0.0183, 0.6502], ["F", "1a", 0.29, 0.6734, 0.7154], ["F", "1a", 0.4203, 0.4496, 0.9664]], "relaxed_in": "r²SCAN+rVV10", "before_relaxation": {"source": "a measured one from the Crystallography Open Database", "space_group": "P1", "cell": {"a": 5.608, "b": 9.388, "c": 12.852, "alpha": 70.35, "beta": 89.01, "gamma": 83.06}, "sites": [["C", "1a", 0, 0, 0], ["C", "1a", 0.0008, 0.3169, 0.6256], ["C", "1a", 0.0623, 0.4894, 0.7335], ["C", "1a", 0.0751, 0.9385, 0.9198], ["C", "1a", 0.0845, 0.8287, 0.4967], ["C", "1a", 0.1207, 0.8977, 0.3761], ["C", "1a", 0.1626, 0.4474, 0.2792], ["C", "1a", 0.1698, 0.6005, 0.6658], ["C", "1a", 0.1917, 0.6585, 0.5421], ["C", "1a", 0.2269, 0.5217, 0.1593], ["C", "1a", 0.2872, 0.2924, 0.3368], ["C", "1a", 0.3674, 0.8742, 0.335], ["C", "1a", 0.4519, 0.6405, 0.5056], ["C", "1a", 0.4723, 0.7077, 0.3815], ["C", "1a", 0.4975, 0.4944, 0.1355], ["C", "1a", 0.5295, 0.5482, 0.0133], ["C", "1a", 0.5556, 0.2791, 0.3156], ["C", "1a", 0.598, 0.3285, 0.1914], ["C", "1a", 0.6134, 0.2184, 0.7537], ["C", "1a", 0.6376, 0.6573, 0.9442], ["C", "1a", 0.6852, 0.841, 0.0472], ["C", "1a", 0.689, 0.1587, 0.6719], ["C", "1a", 0.7348, 0.3262, 0.7704], ["C", "1a", 0.7588, 0.7742, 0.9673], ["C", "1a", 0.8063, 0.9524, 0.0653], ["C", "1a", 0.8799, 0.2081, 0.6078], ["C", "1a", 0.9323, 0.3785, 0.7074], ["C", "1a", 0.9547, 0.8273, 0.9045], ["H", "1a", 0.0061, 0.7863, 0.8502], ["H", "1a", 0.0697, 0.4799, 0.8078], ["H", "1a", 0.0975, 0.6005, 0.5109], ["H", "1a", 0.1308, 0.35, 0.5821], ["H", "1a", 0.1353, 0.4832, 0.1135], ["H", "1a", 0.1598, 0.8848, 0.5354], ["H", "1a", 0.1786, 0.6306, 0.138], ["H", "1a", 0.2055, 0.9717, 0.8765], ["H", "1a", 0.2157, 0.2196, 0.3124], ["H", "1a", 0.2635, 0.2664, 0.4156], ["H", "1a", 0.3616, 0.9066, 0.2549], ["H", "1a", 0.3897, 0.6495, 0.347], ["H", "1a", 0.4701, 0.936, 0.3566], ["H", "1a", 0.4821, 0.1854, 0.7964], ["H", "1a", 0.5135, 0.5331, 0.5299], ["H", "1a", 0.5208, 0.2649, 0.1597], ["H", "1a", 0.5498, 0.6907, 0.5408], ["H", "1a", 0.5521, 0.8102, 0.0892], ["H", "1a", 0.5837, 0.5565, 0.1663], ["H", "1a", 0.6268, 0.1745, 0.3507], ["H", "1a", 0.6318, 0.343, 0.3473], ["H", "1a", 0.6374, 0.6612, 0.8709], ["H", "1a", 0.6404, 0.6984, 0.3627], ["H", "1a", 0.6849, 0.3664, 0.8253], ["H", "1a", 0.758, 0.9937, 0.1198], ["H", "1a", 0.7689, 0.3153, 0.1787], ["H", "1a", 0.9139, 0.8371, 0.5109], ["H", "1a", 0.9276, 0.1682, 0.5525], ["O", "1a", 0.0178, 0.5105, 0.3236], ["O", "1a", 0.9553, 0.9747, 0.3142], ["Br", "1a", 0.1571, 0.1585, 0.0174], ["Br", "1a", 0.53, 0.0007, 0.6522], ["F", "1a", 0.2858, 0.6865, 0.7121], ["F", "1a", 0.4284, 0.456, 0.9676]]}}, "measured": ["Measured at an unlisted temperature: a = 5.608 Å, b = 9.388 Å, c = 12.852 Å, α = 70.35°, β = 89.01° and γ = 83.06° (Jacobsen et al., Journal of the American Chemical Society, 2011; COD 4106130). The relaxed volume is 7.7% smaller. In the measured cell, the relaxed fractional coordinates put every atom but H within 0.17 Å of its measured place, and every H within 0.35 Å. A measured place of H is often rough, above all where it was found with X-rays, which hardly see H and put it too near the atom that it is bonded to."], "notes_on_the_results": {"notes": ["DFT reaches this structure both by itself and after a learned potential has taken the relaxation's first steps. No distortion of lower symmetry was looked for, except any that an order of spins or orbitals brings, so the crystal may be unstable against one.", "Its volume ends 8% smaller than in the measured structure from which it began. The calculation leaves out thermal and zero-point expansion.", "The strongest bonds, judged by their lengths, form separate C₁₄H₁₄OBrF groups, and the shortest contact between those is H–H at 2.21 Å. Between atoms other than H it is Br–F at 3.07 Å.", "No moments survive from a start with parallel spins.", "The band gap is indirect, from the zone-boundary point k = (0.5, 0.5, 0) to the zone-boundary point k = (0, 0.5, 0). The least direct gap lies at the zone-boundary point k = (0.5, 0.5, 0). Here k is in the reciprocal axes of the conventional cell."]}, "run_times": {"relaxation_and_ground_state": ["The learned potential PET-MAD, first guess at the structure, which DFT may not use (62 atoms): 89 s on 4 vCPUs (AMD EPYC).", "r²SCAN+rVV10 single point, 2 runs (62 atoms, 24 k-points, spin-polarised): 31 to 32 s each on 16 vCPUs (Intel Xeon).", "r²SCAN+rVV10 relaxation, 3 runs (62 atoms): from 30 s (12 k-points, 11 steps) to 74 s (24 k-points, 11 steps) on 16 vCPUs (Intel Xeon), summing to 2.5 min.", "r²SCAN+rVV10 single point with band energies, 3 runs (62 atoms, 24 k-points): from 15 s (bands at 29 k-points) to 25 s (bands at 15 k-points) on 16 vCPUs, summing to 65 s.", "Together these used 80 vCPU-minutes."]}}